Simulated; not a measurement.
{"material": "MoZn7", "space_group": "Fm-3m (225)", "method": "Plane-wave PAW DFT in our DFT code, on a perfect, fully ordered crystal, which may really be disordered, or stable only at another pressure or temperature. The main method, r²SCAN, relaxed it at 0 K within its space group, and searched its primitive cell for a lower electronic or magnetic state. Its Fermi surface is in r²SCAN, PBEsol, LAK (the meta-GGA of Lebeda, Aschebrock and Kümmel), HSE06 and r²SCAN with spin–orbit coupling, all from that structure and any moments, with no further search. Spin–orbit coupling is left out unless it's named. The interpolated bands were cut into sheets at a row of energies, for a thermal mean at 295 K, and Chambers's formula was summed over the electrons' semiclassical orbits on them, without magnetic breakdown. Except in any section on phonons, the scattering isn't calculated. Every state is assumed to have either the same mean free path λ or the same relaxation time, whose size then cancels from the weak-field Hall coefficient.", "definitions": "The Hall tensor R is that of E = (R B) × J, and is negative for electrons. Its mean is a third of its trace. The Hall density is 1/|eR|, from that mean, and counts the carriers only for a single round pocket. ρλ is the resistivity times an equal path, and its mean is that of the mean conductivity. The Hall mobility is the size of the mean R over the mean resistivity, so in an anisotropic metal it mixes directions. It's left out where the anisotropy is extreme, or puts it above the mobility for every choice of axes. The ballistic conductance is per area of the named plane. x lies along a, y in the plane of a and b, and z at right angles to both.", "tests": "Our tests, as shares of a Hall tensor's largest component (or of 0.5e-10 m³/C, if that is more), for assumed scattering: in the main method, finer meshes and sheets moved about 4,000 metals' tensors at 0 K by a median 0.3%, about one in 100 by over 10%, and the worst by 56%. Our own sum over the triangles stands in for the orbits where the usual sheets failed, where ρλ differs over tenfold between directions, or where the tensors at 0 and 295 K lie very far apart. In PBEsol, VASP with BoltzTraP2 repeated 131 cells of up to 8 atoms within a median 2.5% for equal paths and 5% for equal times, though a tenth were over about 20% off, and the worst 73%. The finer settings moved the mean transverse magnetoresistance at 100 T nm by a median 0.3% of itself and up to 20%, where it's over 0.001%. HSE06's k-mesh is twice as coarse as the others', and neither it nor the phonons' meshes were tested.", "lab_check": "Our Hall coefficients missed their lab check, which was fixed beforehand for equal paths. In 15 nonmagnetic compounds at room temperature, two of them silicides and none an aluminide, the main method's differed from the measured ones by a median 59%, with one sign wrong, and 5 of 14 elements' signs were wrong too. For equal times the compounds' differed by 57%, with no sign wrong. With the phonons' own scattering they differed by 39%, with no sign wrong, in the 14 that gave a value. Most of the measurements are of films or were read off figures, and three doubtful ones were left out. Other studies of three of our worst misses, which we looked for only afterwards, differ from those used by up to tenfold and lie nearer to ours, so these figures may overstate our errors up to twofold.", "with_the_phonons'_scattering": "Its phonons weren't calculated, so its stability is unchecked too.", "Hall_coefficient_at_295_K_for_assumed_scattering_1e-10_m3_C": {"r²SCAN": {"equal_mean_free_paths": -2.62, "equal_relaxation_times": -6.03}, "PBEsol": {"equal_mean_free_paths": -2.63, "equal_relaxation_times": -6.69}, "LAK": {"equal_mean_free_paths": -2.6, "equal_relaxation_times": -5.32}, "HSE06": {"equal_mean_free_paths": -2.57, "equal_relaxation_times": -5.08}, "r²SCAN with spin–orbit coupling": {"equal_mean_free_paths": -2.61, "equal_relaxation_times": -5.98}}, "its_mean_for_equal_paths": {"sign": "All 5 methods with a value have it negative, though they share that assumption.", "range_across_methods_1e-10_m3_C": 0.06, "as_percent_of_their_mean_size": 2.3}, "from_that_mean": {"r²SCAN": {"sign": "as of electrons", "Hall_density_1e22_per_cm3": 2.39, "Hall_density_per_atom": 0.341, "Hall_mobility_for_each_nm_of_path_cm2_V_s": 1.59}, "PBEsol": {"sign": "as of electrons", "Hall_density_1e22_per_cm3": 2.37, "Hall_density_per_atom": 0.338, "Hall_mobility_for_each_nm_of_path_cm2_V_s": 1.5}, "LAK": {"sign": "as of electrons", "Hall_density_1e22_per_cm3": 2.41, "Hall_density_per_atom": 0.344, "Hall_mobility_for_each_nm_of_path_cm2_V_s": 1.67}, "HSE06": {"sign": "as of electrons", "Hall_density_1e22_per_cm3": 2.43, "Hall_density_per_atom": 0.346, "Hall_mobility_for_each_nm_of_path_cm2_V_s": 1.58}, "r²SCAN with spin–orbit coupling": {"sign": "as of electrons", "Hall_density_1e22_per_cm3": 2.39, "Hall_density_per_atom": 0.341, "Hall_mobility_for_each_nm_of_path_cm2_V_s": 1.59}}, "by_band_in_r²SCAN_for_equal_paths": {"about": "The bands near the Fermi level, upwards in energy, but for those with next to no part. Two that a screw axis sticks together on a face of the zone count as one.", "bands": [{"percent_of_the_conductivity": 46.1, "part_of_the_mean_Hall_coefficient_1e-10_m3_C": 1.7}, {"percent_of_the_conductivity": 37.4, "part_of_the_mean_Hall_coefficient_1e-10_m3_C": -2.39}, {"percent_of_the_conductivity": 10.6, "part_of_the_mean_Hall_coefficient_1e-10_m3_C": -0.932}, {"percent_of_the_conductivity": 5.9, "part_of_the_mean_Hall_coefficient_1e-10_m3_C": -0.993}]}, "magnetoresistance": {"about": "The rise of the resistivity in a field, in % and to no finer than 0.001, for equal paths. It depends only on the field times the path. A mean is over fields and currents along x, y and z. These values have no lab check.", "transverse_mean": {"r²SCAN": {"100 T nm": 1.1, "1000 T nm": 39.0}, "PBEsol": {"100 T nm": 1.2, "1000 T nm": 40.0}, "LAK": {"100 T nm": 1.2, "1000 T nm": 38.0}, "HSE06": {"100 T nm": 1.1, "1000 T nm": 37.0}, "r²SCAN with spin–orbit coupling": {"100 T nm": 1.1, "1000 T nm": 39.0}}, "longitudinal_mean": {"r²SCAN": {"100 T nm": 0.33, "1000 T nm": 7.3}, "PBEsol": {"100 T nm": 0.33, "1000 T nm": 7.4}, "LAK": {"100 T nm": 0.35, "1000 T nm": 7.4}, "HSE06": {"100 T nm": 0.3, "1000 T nm": 6.9}, "r²SCAN with spin–orbit coupling": {"100 T nm": 0.32, "1000 T nm": 7.3}}}, "Fermi_surface": {"r²SCAN": {"rho_lambda_1e-16_ohm_m2": 16.5, "mean_speed_1e5_m_s": 6.54, "ballistic_conductance_1e15_S_m2": {"(001)": 0.473, "(110)": 0.45, "(111)": 0.442}}, "PBEsol": {"rho_lambda_1e-16_ohm_m2": 17.6, "mean_speed_1e5_m_s": 5.7, "ballistic_conductance_1e15_S_m2": {"(001)": 0.442, "(110)": 0.423, "(111)": 0.417}}, "LAK": {"rho_lambda_1e-16_ohm_m2": 15.5, "mean_speed_1e5_m_s": 7.21, "ballistic_conductance_1e15_S_m2": {"(001)": 0.504, "(110)": 0.475, "(111)": 0.467}}, "HSE06": {"rho_lambda_1e-16_ohm_m2": 16.3, "mean_speed_1e5_m_s": 7.79, "ballistic_conductance_1e15_S_m2": {"(001)": 0.481, "(110)": 0.455, "(111)": 0.447}}, "r²SCAN with spin–orbit coupling": {"rho_lambda_1e-16_ohm_m2": 16.5, "mean_speed_1e5_m_s": 6.54, "ballistic_conductance_1e15_S_m2": {"(001)": 0.474, "(110)": 0.45, "(111)": 0.442}}}, "at_0_K": {"Hall_coefficient_1e-10_m3_C": {"r²SCAN": {"equal_mean_free_paths": -2.61, "equal_relaxation_times": -6.05}}, "largest_change_of_a_component_with_finer_meshes_and_sheets_in_r²SCAN": {"equal_mean_free_paths": {"1e-10_m3_C": 0.002, "percent_of_the_largest_component": 0.1}, "equal_relaxation_times": {"1e-10_m3_C": 0.001, "percent_of_the_largest_component": 0.0}}}, "copper_calculated_likewise": {"Hall_coefficient_at_295_K_1e-10_m3_C": {"with_the_phonons'_scattering": {"r²SCAN": -0.399, "PBEsol": -0.389, "RPBE": -0.477}, "equal_mean_free_paths": {"r²SCAN": -0.357, "PBEsol": -0.358, "LAK": -0.35, "HSE06": -0.375}, "equal_relaxation_times": {"r²SCAN": -0.452, "PBEsol": -0.453, "LAK": -0.444, "HSE06": -0.472}}, "transverse_magnetoresistance_at_100_T_nm_percent": {"r²SCAN": 0.027, "PBEsol": 0.027, "LAK": 0.027, "HSE06": 0.028}}, "structure_in_r²SCAN": {"conventional_cell": {"lengths_A": [7.7022, 7.7022, 7.7022], "angles_deg": [90.0, 90.0, 90.0]}, "primitive_vectors_A": [[0.0, 3.8511, 3.8511], [3.8511, 0.0, 3.8511], [3.8511, 3.8511, 0.0]], "fractional_sites": [["Mo", 0.0, 0.0, 0.0], ["Zn", 0.5, 0.5, 0.5], ["Zn", 0.5, 0.0, 0.0], ["Zn", 0.0, 0.5, 0.5], ["Zn", 0.0, 0.5, 0.0], ["Zn", 0.5, 0.0, 0.5], ["Zn", 0.0, 0.0, 0.5], ["Zn", 0.5, 0.5, 0.0]]}, "run_times": ["r²SCAN relaxation of the crystal, with a search for lower electronic states, in our DFT code (8 atoms): 30 s on 32 vCPUs (AMD EPYC).", "r²SCAN Fermi sheets at 295 K, with their orbits in a magnetic field, in our DFT code (8 atoms): 212 s on 16 vCPUs (Intel Xeon).", "r²SCAN Fermi sheets at 0 K, with their orbits in a magnetic field, in our DFT code, 2 runs (8 atoms): 18 to 21 s each on 16 vCPUs (AMD EPYC, Intel Xeon).", "PBEsol Fermi sheets at 295 K, with their orbits in a magnetic field, in our DFT code (8 atoms): 85 s on 16 vCPUs (AMD EPYC).", "LAK Fermi sheets at 295 K, with their orbits in a magnetic field, in our DFT code (8 atoms): 85 s on 16 vCPUs (AMD EPYC).", "HSE06 Fermi sheets at 295 K, with their orbits in a magnetic field, in our DFT code (8 atoms): 48 s on 16 vCPUs (AMD EPYC).", "r²SCAN with spin–orbit coupling Fermi sheets at 295 K, with their orbits in a magnetic field, in our DFT code (8 atoms): 109 s on 16 vCPUs (AMD EPYC)."]}